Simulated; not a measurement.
{"formula": "Ba2Mn3(SeO3)6", "space_group": "P2_1/c", "property": "a calculation that gave no result", "of": {"calculation": "magnetocrystalline anisotropy", "settings": {"functional": "r2SCAN", "self-consistent": false}}, "method": {"name": "magnetocrystalline anisotropy, for the crystal as relaxed in r²SCAN+U (U = 1.7 eV on Mn)", "program": "dft"}, "notes": ["The remaining notes are on the crystal's structure and ground state.", "In our tests on oxides of divalent Mn or Ni, the gap in r²SCAN with a U was mostly too narrow, by up to 1.8 eV.", "r²SCAN+U can choose the wrong magnetic order, or give one to a crystal that really has none."], "structure": {"cell": {"a": 5.49, "b": 9.097, "c": 17.79, "beta": 94.57}, "sites": [["Ba", "4e", 0.0195, 0.1648, 0.7965], ["Mn", "2a", 0, 0, 0], ["Mn", "4e", 0.4849, 0.5002, 0.8355], ["Se", "4e", 0.0089, 0.1405, 0.568], ["Se", "4e", 0.4963, 0.1481, 0.187], ["Se", "4e", 0.4999, 0.7042, 0.5466], ["O", "4e", 0.0908, 0.1823, 0.0793], ["O", "4e", 0.1382, 0.6078, 0.8533], ["O", "4e", 0.2378, 0.6375, 0.5769], ["O", "4e", 0.261, 0.5997, 0.2533], ["O", "4e", 0.2837, 0.0675, 0.2398], ["O", "4e", 0.2816, 0.0435, 0.5825], ["O", "4e", 0.2958, 0.0681, 0.9322], ["O", "4e", 0.3956, 0.1821, 0.3788], ["O", "4e", 0.4449, 0.1744, 0.7187]], "relaxed_in": "r²SCAN+U (U = 1.7 eV on Mn)", "starting_structure": "a measured one from the Crystallography Open Database"}, "ground_state": {"method": "r²SCAN+U", "program": "dft", "energy_above_hull_meV_per_atom": 0, "magnetic_order": "antiferromagnetic"}, "notes_on_the_results": {"notes": ["The anisotropy is not settled, since the spins' response to spin–orbit coupling comes out unstable. An unstable response may be the method's fault, or the calculated collinear order may be no minimum."]}, "run_times": {"this_calculation": ["r²SCAN single point with force-theorem magnetic anisotropy, stopped by an error, 2 runs (116 atoms, 8 k-points, spin-polarised): 18 min each on 16 vCPUs (AMD EPYC).", "r²SCAN single point with force-theorem magnetic anisotropy, stopped by an error (116 atoms, 8 k-points, spin-polarised): 25 min on 32 vCPUs (AMD EPYC).", "Together these used 23 vCPU-hours."]}}